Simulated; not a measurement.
{"material": "TaNi₃ on F-terminated diamond(111)", "family": "contacts to diamond", "design": {"semiconductor": "diamond", "face": "(111)", "contact": "TaNi3", "termination": "F"}, "name": "TaNi₃ on F-terminated diamond(111)", "semiconductor": "diamond", "semiconductor_face": "(111)", "contact": "TaNi3", "contact_structure": "relaxed from COD 1522612", "contact_space_group": "I4/mmm", "spin": "none, so any magnetic order is left out", "terminating_element": "F", "segregated_element": null, "method": "Periodic cells of alternating semiconductor and contact, each with two interfaces and its own orientation of the contact, which takes the strain. The learned potential PET-MAD chose each cell's endings and arrangement. Our DFT code then relaxed all but the semiconductor's middle in r²SCAN (PAW, 480 eV). A barrier joins r²SCAN's Fermi level to the bulk's HSE06 band edges through the electrostatic potential in that middle, with spin–orbit coupling in the valence edge. It and the interface energy are means of the cell's two interfaces. The interface energy is against the bulk semiconductor and the strained contact, whose strain energy is the learned potential's, at the chemical potentials given, which are in the middle of any range that is left free, and against the pure element for any added atoms. That with no reservoir has each cell at the potentials that favour it least, of those that the two crystals allow. A relaxation has settled once its forces are under 0.12 eV/Å and the next step promises under 0.03 eV, or once they are under 0.35 eV/Å and two steps have gained under 0.03 eV.", "check_against_measurements": {"summary": "This method failed its comparison with measurements on such contacts. Against published hole barriers of 38 contacts on bare or terminated diamond, it was 0.62 eV off (root mean square), and 0.31 eV too high on average. The difference between two contacts or terminations was 0.66 eV off, which ties with the 0.67 eV of predicting none. Compounds and interface energies are unchecked. That comparison came before terminated faces were made to keep their order, and a rerun of most of those cases was no better. The calculated gap is 5.30 eV, against a measured 5.47 (as quoted by Baumann and Nemanich, Journal of Applied Physics 83, 2072, 1998). So these values are this method's, and aren't known to be a real contact's.", "properties": {}}, "notes": ["the interface energy includes the added atoms' binding, against their own gas or crystal, so it can be negative", "every interface is clean and at 0 K; the search lets the outer 3 to 4 Å of each crystal mix, which for a reactive metal can take up most or all of the contact, as that may be only 11 Å thick", "the search is short and can miss the lowest arrangement, and the barriers have no image lowering or band bending", "the k-mesh is shifted to leave out the zone's centre, so states at a band's very edge aren't sampled; a negative barrier means that the Fermi level lies in the band, and its size is rough", "VASP supplied the band edges' small steps from the k-mesh to the true extrema, and the spin–orbit shift", "each face has one terminating atom for each of its outer atoms, and the search favoured arrangements that keep that layer on it under the contact"], "electron_barrier_eV": 1.12, "hole_barrier_eV": 4.18, "hse06_band_gap_eV": 5.3, "interface_energy_J_per_m2": -3.02, "interface_energy_with_no_reservoir_J_per_m2": -2.96, "values_are": "means over the cells", "cells_without_a_result": 0, "barrier_standard_error_eV": 0.12, "barrier_standard_error_is": "from these cells' scatter", "chemical_potentials_against_the_elements_eV": {"C": 0.0, "Ta": -0.68, "Ni": -0.23}, "cells": [{"contact_face": "(112)", "contact_strains_percent": [-1.1, -3.0], "area_angstrom2": 22.0, "formula": "C80F8Ni21Ta7", "electron_barrier_eV": 1.32, "hole_barrier_eV": 3.97, "interface_energy_J_per_m2": -3.24, "rough_electron_barriers_at_the_semiconductors_upper_and_lower_faces_from_the_field_in_its_middle_eV": [1.27, 1.37], "k_mesh": [6, 6, 1], "largest_force_eV_per_angstrom": 0.162, "relaxation_settled": true, "thickest_mixed_layer_angstrom": 0.0, "contact_atoms": 28, "contact_atoms_over_3.6_angstrom_from_the_semiconductors": 28, "structure_from_the_learned_potential": {"lattice_angstrom": [[0.0, 4.361, 0.0], [-5.035, 0.0, 0.0], [-1.272, 0.888, 39.562]], "species": ["Ta", "Ni", "Ni", "Ni", "Ni", "Ni", "Ni", "Ta", "F", "F", "F", "F", "C", "C", "C", "C", "C", "C", "C", "C", "C", "C", "C", "C", "C", "C", "C", "C", "C", "C", "C", "C", "C", "C", "C", "C", "C", "C", "C", "C", "C", "C", "C", "C", "C", "C", "C", "C", "C", "C", "C", "C", "C", "C", "C", "C", "C", "C", "C", "C", "C", "C", "C", "C", "C", "C", "C", "C", "C", "C", "C", "C", "C", "C", "C", "C", "C", "C", "C", "C", "C", "C", "C", "C", "C", "C", "C", "C", "C", "C", "C", "C", "F", "F", "F", "F", "Ta", "Ni", "Ni", "Ni", "Ni", "Ni", "Ni", "Ta", "Ni", "Ni", "Ta", "Ni", "Ni", "Ni", "Ta", "Ni", "Ni", "Ni", "Ta", "Ni"], "cartesian_positions_angstrom": [[-3.77, 3.608, -16.558], [-1.252, 3.611, -16.512], [-0.022, 1.45, -16.556], [-2.482, 1.45, -16.556], [-4.996, 0.005, -14.523], [-2.54, 0.004, -14.522], [-3.767, 2.159, -14.5], [-1.249, 2.2, -14.399], [-1.261, 2.18, -11.924], [-3.781, 2.184, -11.893], [-2.522, 0.005, -11.889], [-0.004, 0.002, -11.894], [-2.519, 0.002, -10.502], [-3.78, 2.185, -10.506], [-1.262, 2.185, -10.501], [-5.036, 0.0, -10.506], [-0.002, 2.909, -10.019], [-2.521, 2.91, -10.02], [-1.258, 0.731, -10.018], [-3.778, 0.733, -10.01], [-5.036, 2.904, -8.47], [-2.521, 2.91, -8.472], [-3.775, 0.728, -8.462], [-1.262, 0.732, -8.468], [-1.26, 3.635, -7.958], [-3.78, 3.635, -7.959], [-0.002, 1.452, -7.958], [-2.518, 1.46, -7.958], [-3.779, 3.634, -6.419], [-1.261, 3.633, -6.414], [-0.002, 1.456, -6.417], [-2.518, 1.455, -6.416], [-1.26, 2.18, -5.904], [-3.778, 2.181, -5.903], [-2.519, -0.0, -5.905], [-5.038, 0.001, -5.908], [-1.259, 2.18, -4.365], [-3.777, 2.181, -4.362], [-2.52, -0.002, -4.363], [0.002, 4.364, -4.365], [-3.775, 0.728, -3.85], [-0.002, 2.91, -3.852], [-1.26, 0.726, -3.855], [-2.517, 2.906, -3.85], [-3.777, 0.727, -2.313], [0.0, 2.907, -2.313], [-1.259, 0.727, -2.313], [-2.518, 2.907, -2.313], [-2.518, 1.454, -1.799], [-3.777, 3.634, -1.799], [0.0, 1.454, -1.799], [-1.259, 3.634, -1.799], [-2.518, 1.454, -0.257], [-3.777, 3.634, -0.257], [0.0, 1.454, -0.257], [-1.259, 3.634, -0.257], [-1.259, 2.18, 0.257], [-2.518, 4.361, 0.257], [-3.777, 2.18, 0.257], [0.0, 4.361, 0.257], [-1.259, 2.18, 1.799], [-2.518, 4.361, 1.799], [-3.777, 2.18, 1.799], [0.0, 4.361, 1.799], [0.0, 2.907, 2.313], [-1.259, 0.727, 2.313], [-2.518, 2.907, 2.313], [-3.777, 0.727, 2.313], [-0.002, 2.908, 3.852], [-1.258, 0.731, 3.856], [-2.518, 2.909, 3.848], [-3.777, 0.734, 3.853], [-1.26, 3.635, 4.364], [-5.034, 1.457, 4.364], [-3.776, 3.638, 4.359], [-2.517, 1.458, 4.364], [-3.773, 3.643, 5.904], [-5.035, 1.461, 5.906], [-1.263, 3.639, 5.907], [-2.517, 1.458, 5.904], [-5.037, 0.006, 6.417], [-2.518, 4.368, 6.418], [-1.262, 2.184, 6.418], [-3.773, 2.186, 6.416], [-5.036, 4.367, 7.965], [-2.52, 4.367, 7.967], [-1.262, 2.184, 7.968], [-3.778, 2.187, 7.97], [-1.262, 0.731, 8.454], [-3.776, 0.732, 8.454], [-2.517, 2.915, 8.451], [-5.039, 2.914, 8.455], [-1.264, 0.743, 9.842], [-3.776, 0.736, 9.843], [0.004, 2.924, 9.844], [-2.511, 2.921, 9.874], [-2.518, 2.89, 12.346], [-5.037, 2.934, 12.446], [-1.228, 0.725, 12.466], [-3.81, 0.725, 12.467], [-3.752, 3.644, 14.503], [-2.521, 1.481, 14.454], [-1.291, 3.644, 14.505], [-5.04, 1.483, 14.504], [-5.039, 0.044, 16.623], [-1.261, 2.23, 16.633], [-2.522, 0.05, 16.632], [-3.784, 2.229, 16.633], [-2.522, 2.991, 18.752], [-3.776, 0.812, 18.754], [-5.04, 2.991, 18.754], [-1.27, 0.811, 18.755], [-5.04, 1.577, 20.882], [-1.262, 3.754, 20.874], [-2.523, 1.571, 20.877], [-3.785, 3.754, 20.876]]}, "structure_relaxed_in_r2scan": {"lattice_angstrom": [[0.0, 4.361, 0.0], [-5.035, 0.0, 0.0], [-1.258, 0.942, 41.166]], "species": ["Ta", "Ni", "Ni", "Ni", "Ni", "Ni", "Ni", "Ta", "F", "F", "F", "F", "C", "C", "C", "C", "C", "C", "C", "C", "C", "C", "C", "C", "C", "C", "C", "C", "C", "C", "C", "C", "C", "C", "C", "C", "C", "C", "C", "C", "C", "C", "C", "C", "C", "C", "C", "C", "C", "C", "C", "C", "C", "C", "C", "C", "C", "C", "C", "C", "C", "C", "C", "C", "C", "C", "C", "C", "C", "C", "C", "C", "C", "C", "C", "C", "C", "C", "C", "C", "C", "C", "C", "C", "C", "C", "C", "C", "C", "C", "C", "C", "F", "F", "F", "F", "Ta", "Ni", "Ni", "Ni", "Ni", "Ni", "Ni", "Ta", "Ni", "Ni", "Ta", "Ni", "Ni", "Ni", "Ta", "Ni", "Ni", "Ni", "Ta", "Ni"], "cartesian_positions_angstrom": [[-3.786, 3.603, -17.45], [-1.268, 3.625, -17.47], [-0.021, 1.448, -17.514], [-2.516, 1.448, -17.514], [-4.991, 0.009, -15.407], [-2.581, 0.009, -15.407], [-3.786, 2.187, -15.345], [-1.269, 2.202, -15.426], [-1.269, 2.181, -11.887], [-3.771, 2.187, -11.886], [-2.52, 0.007, -11.885], [-0.005, -0.004, -11.88], [-2.517, 0.005, -10.527], [-3.775, 2.185, -10.528], [-1.261, 2.182, -10.524], [-5.034, 0.001, -10.522], [0.001, 2.906, -10.024], [-2.518, 2.91, -10.024], [-1.257, 0.728, -10.022], [-3.775, 0.731, -10.02], [-5.034, 2.91, -8.475], [-2.517, 2.909, -8.475], [-3.777, 0.729, -8.474], [-1.259, 0.727, -8.475], [-1.259, 3.634, -7.963], [-3.775, 3.636, -7.962], [-0.001, 1.456, -7.961], [-2.517, 1.455, -7.96], [-3.777, 3.638, -6.421], [-1.258, 3.633, -6.422], [0.0, 1.454, -6.421], [-2.518, 1.452, -6.421], [-1.259, 2.178, -5.907], [-3.776, 2.182, -5.909], [-2.516, -0.001, -5.907], [-5.036, 0.001, -5.907], [-1.259, 2.179, -4.366], [-3.777, 2.181, -4.369], [-2.518, -0.002, -4.367], [0.0, 4.362, -4.367], [-3.776, 0.728, -3.854], [-0.0, 2.907, -3.854], [-1.26, 0.725, -3.854], [-2.518, 2.905, -3.854], [-3.777, 0.727, -2.313], [0.0, 2.907, -2.313], [-1.259, 0.727, -2.313], [-2.518, 2.907, -2.313], [-2.518, 1.454, -1.799], [-3.777, 3.634, -1.799], [0.0, 1.454, -1.799], [-1.259, 3.634, -1.799], [-2.518, 1.454, -0.257], [-3.777, 3.634, -0.257], [0.0, 1.454, -0.257], [-1.259, 3.634, -0.257], [-1.259, 2.18, 0.257], [-2.518, 4.361, 0.257], [-3.777, 2.18, 0.257], [0.0, 4.361, 0.257], [-1.259, 2.18, 1.799], [-2.518, 4.361, 1.799], [-3.777, 2.18, 1.799], [0.0, 4.361, 1.799], [0.0, 2.907, 2.313], [-1.259, 0.727, 2.313], [-2.518, 2.907, 2.313], [-3.777, 0.727, 2.313], [-0.0, 2.907, 3.854], [-1.259, 0.728, 3.852], [-2.517, 2.907, 3.853], [-3.776, 0.727, 3.852], [-1.259, 3.636, 4.366], [-5.035, 1.453, 4.366], [-3.776, 3.634, 4.366], [-2.518, 1.453, 4.368], [-3.777, 3.634, 5.904], [-5.037, 1.452, 5.903], [-1.258, 3.636, 5.904], [-2.516, 1.452, 5.904], [-5.034, 0.0, 6.417], [-2.518, 4.361, 6.42], [-1.259, 2.182, 6.416], [-3.776, 2.179, 6.415], [-5.036, 4.361, 7.963], [-2.518, 4.359, 7.967], [-1.261, 2.18, 7.967], [-3.775, 2.182, 7.965], [-1.26, 0.723, 8.469], [-3.776, 0.725, 8.464], [-2.518, 2.907, 8.466], [-5.037, 2.906, 8.464], [-1.26, 0.723, 9.83], [-3.774, 0.724, 9.826], [-0.001, 2.901, 9.826], [-2.514, 2.907, 9.834], [-2.526, 2.886, 13.109], [-5.044, 2.901, 13.038], [-1.214, 0.718, 13.096], [-3.839, 0.718, 13.096], [-3.774, 3.639, 15.196], [-2.526, 1.463, 15.153], [-1.279, 3.639, 15.196], [-5.044, 1.484, 15.135], [-5.044, 0.061, 17.297], [-1.258, 2.237, 17.297], [-2.526, 0.059, 17.306], [-3.794, 2.237, 17.297], [-2.526, 3.014, 19.421], [-3.781, 0.834, 19.421], [-5.044, 3.015, 19.422], [-1.272, 0.834, 19.421], [-5.044, 1.607, 21.547], [-1.258, 3.792, 21.547], [-2.526, 1.609, 21.538], [-3.794, 3.792, 21.547]]}}, {"contact_face": "(112)", "contact_strains_percent": [-1.1, -3.0], "area_angstrom2": 22.0, "formula": "C72F8Ni21Ta7", "electron_barrier_eV": 1.33, "hole_barrier_eV": 3.97, "interface_energy_J_per_m2": -3.25, "k_mesh": [6, 6, 1], "largest_force_eV_per_angstrom": 0.235, "relaxation_settled": true, "thickest_mixed_layer_angstrom": 0.0, "contact_atoms": 28, "contact_atoms_over_3.6_angstrom_from_the_semiconductors": 28, "structure_from_the_learned_potential": {"lattice_angstrom": [[0.0, 4.361, 0.0], [-5.035, 0.0, 0.0], [-0.011, -0.189, 37.513]], "species": ["Ta", "Ni", "Ni", "Ni", "Ni", "Ni", "Ni", "Ta", "F", "F", "F", "F", "C", "C", "C", "C", "C", "C", "C", "C", "C", "C", "C", "C", "C", "C", "C", "C", "C", "C", "C", "C", "C", "C", "C", "C", "C", "C", "C", "C", "C", "C", "C", "C", "C", "C", "C", "C", "C", "C", "C", "C", "C", "C", "C", "C", "C", "C", "C", "C", "C", "C", "C", "C", "C", "C", "C", "C", "C", "C", "C", "C", "C", "C", "C", "C", "C", "C", "C", "C", "C", "C", "C", "C", "F", "F", "F", "F", "Ta", "Ni", "Ni", "Ni", "Ni", "Ni", "Ni", "Ta", "Ni", "Ni", "Ni", "Ta", "Ni", "Ni", "Ni", "Ta", "Ni", "Ni", "Ni", "Ta"], "cartesian_positions_angstrom": [[-1.252, 3.671, -14.511], [-2.538, 1.47, -14.512], [-3.769, 3.67, -14.466], [-4.999, 1.471, -14.511], [-0.021, 2.912, -12.476], [-2.476, 2.913, -12.476], [-1.248, 0.759, -12.454], [-3.766, 0.713, -12.355], [-3.785, 0.731, -9.876], [-2.514, 2.912, -9.843], [-5.037, 2.904, -9.844], [-1.266, 0.726, -9.845], [-1.264, 0.722, -8.454], [-5.05, 2.903, -8.452], [-2.528, 2.907, -8.454], [-3.784, 0.726, -8.452], [-5.043, 1.449, -7.969], [-2.524, 1.452, -7.968], [-3.79, 3.633, -7.971], [-1.272, 3.632, -7.96], [-5.037, 1.452, -6.419], [-1.264, 3.635, -6.416], [-2.525, 1.452, -6.414], [-3.779, 3.632, -6.417], [-1.263, 2.18, -5.904], [-5.039, -0.0, -5.908], [-2.522, -0.001, -5.905], [-3.783, 2.178, -5.906], [-0.003, -0.002, -4.363], [-2.521, 4.361, -4.365], [-3.783, 2.181, -4.364], [-1.259, 2.178, -4.361], [-3.779, 0.725, -3.85], [-0.006, 2.907, -3.85], [-1.262, 0.728, -3.85], [-2.518, 2.905, -3.853], [-3.777, 0.727, -2.313], [0.0, 2.907, -2.313], [-1.259, 0.727, -2.313], [-2.518, 2.907, -2.313], [-2.518, 1.454, -1.799], [-3.777, 3.634, -1.799], [0.0, 1.454, -1.799], [-1.259, 3.634, -1.799], [-2.518, 1.454, -0.257], [-3.777, 3.634, -0.257], [0.0, 1.454, -0.257], [-1.259, 3.634, -0.257], [-1.259, 2.18, 0.257], [-2.518, 4.361, 0.257], [-3.777, 2.18, 0.257], [0.0, 4.361, 0.257], [-1.259, 2.18, 1.799], [-2.518, 4.361, 1.799], [-3.777, 2.18, 1.799], [0.0, 4.361, 1.799], [0.0, 2.907, 2.313], [-1.259, 0.727, 2.313], [-2.518, 2.907, 2.313], [-3.777, 0.727, 2.313], [0.001, 2.906, 3.853], [-1.254, 0.723, 3.851], [-2.515, 2.905, 3.851], [-3.776, 0.724, 3.851], [0.002, 1.454, 4.363], [-1.258, 3.632, 4.364], [-3.775, 3.631, 4.363], [-2.516, 1.451, 4.362], [-3.774, 3.634, 5.905], [-5.034, 1.452, 5.902], [-1.257, 3.632, 5.906], [-2.516, 1.45, 5.904], [0.004, -0.003, 6.414], [-2.517, -0.002, 6.415], [-3.774, 2.177, 6.413], [-1.257, 2.177, 6.417], [-1.255, 2.176, 7.964], [-5.032, -0.006, 7.966], [-2.511, -0.007, 7.963], [-3.773, 2.177, 7.969], [-5.031, 2.905, 8.454], [-3.769, 0.719, 8.441], [-1.255, 0.72, 8.45], [-2.512, 2.906, 8.451], [-5.027, 2.904, 9.846], [-2.507, 2.905, 9.84], [-1.262, 0.72, 9.84], [-3.773, 0.719, 9.868], [-3.778, 0.741, 12.342], [-1.262, 0.698, 12.439], [-0.034, 2.905, 12.464], [-2.489, 2.904, 12.465], [-5.012, -0.015, 14.497], [-2.551, -0.016, 14.498], [-3.782, 2.148, 14.452], [-1.264, 2.143, 14.502], [-0.008, 1.397, 16.628], [-1.263, 3.583, 16.619], [-2.52, 1.398, 16.629], [-3.781, 3.575, 16.628], [-2.528, 2.813, 18.75], [-3.78, 0.634, 18.75], [-5.034, 2.814, 18.75], [-1.263, 0.632, 18.751], [-0.006, 4.229, 20.871], [-1.261, 2.046, 20.88], [-2.519, 4.229, 20.871], [-3.78, 2.05, 20.874]]}, "structure_relaxed_in_r2scan": {"lattice_angstrom": [[0.0, 4.361, 0.0], [-5.035, 0.0, 0.0], [0.007, -0.252, 39.136]], "species": ["Ta", "Ni", "Ni", "Ni", "Ni", "Ni", "Ni", "Ta", "F", "F", "F", "F", "C", "C", "C", "C", "C", "C", "C", "C", "C", "C", "C", "C", "C", "C", "C", "C", "C", "C", "C", "C", "C", "C", "C", "C", "C", "C", "C", "C", "C", "C", "C", "C", "C", "C", "C", "C", "C", "C", "C", "C", "C", "C", "C", "C", "C", "C", "C", "C", "C", "C", "C", "C", "C", "C", "C", "C", "C", "C", "C", "C", "C", "C", "C", "C", "C", "C", "C", "C", "C", "C", "C", "C", "F", "F", "F", "F", "Ta", "Ni", "Ni", "Ni", "Ni", "Ni", "Ni", "Ta", "Ni", "Ni", "Ni", "Ta", "Ni", "Ni", "Ni", "Ta", "Ni", "Ni", "Ni", "Ta"], "cartesian_positions_angstrom": [[-1.276, 3.714, -15.395], [-2.547, 1.509, -15.457], [-3.794, 3.694, -15.413], [-5.041, 1.509, -15.457], [-0.071, 2.948, -13.352], [-2.482, 2.948, -13.352], [-1.276, 0.77, -13.292], [-3.794, 0.754, -13.362], [-3.78, 0.735, -9.836], [-2.512, 2.912, -9.833], [-5.04, 2.915, -9.835], [-1.263, 0.74, -9.83], [-1.262, 0.736, -8.47], [-5.04, 2.915, -8.475], [-2.524, 2.914, -8.473], [-3.777, 0.735, -8.471], [-5.038, 1.462, -7.972], [-2.52, 1.462, -7.967], [-3.782, 3.642, -7.969], [-1.264, 3.641, -7.971], [-5.04, 1.459, -6.425], [-1.262, 3.645, -6.425], [-2.52, 1.462, -6.42], [-3.778, 3.638, -6.423], [-1.26, 2.193, -5.91], [-5.036, 0.005, -5.907], [-2.521, 0.007, -5.907], [-3.782, 2.186, -5.905], [-0.003, 0.004, -4.366], [-2.518, 4.364, -4.366], [-3.779, 2.185, -4.366], [-1.26, 2.186, -4.37], [-3.778, 0.73, -3.855], [-0.002, 2.912, -3.853], [-1.261, 0.733, -3.854], [-2.519, 2.91, -3.853], [-3.777, 0.727, -2.313], [0.0, 2.907, -2.313], [-1.259, 0.727, -2.313], [-2.518, 2.907, -2.313], [-2.518, 1.454, -1.799], [-3.777, 3.634, -1.799], [0.0, 1.454, -1.799], [-1.259, 3.634, -1.799], [-2.518, 1.454, -0.257], [-3.777, 3.634, -0.257], [0.0, 1.454, -0.257], [-1.259, 3.634, -0.257], [-1.259, 2.18, 0.257], [-2.518, 4.361, 0.257], [-3.777, 2.18, 0.257], [0.0, 4.361, 0.257], [-1.259, 2.18, 1.799], [-2.518, 4.361, 1.799], [-3.777, 2.18, 1.799], [0.0, 4.361, 1.799], [0.0, 2.907, 2.313], [-1.259, 0.727, 2.313], [-2.518, 2.907, 2.313], [-3.777, 0.727, 2.313], [-0.001, 2.91, 3.853], [-1.258, 0.728, 3.852], [-2.518, 2.907, 3.852], [-3.777, 0.726, 3.854], [-0.0, 1.455, 4.363], [-1.26, 3.636, 4.366], [-3.776, 3.633, 4.367], [-2.517, 1.453, 4.363], [-3.779, 3.634, 5.905], [-5.037, 1.453, 5.903], [-1.258, 3.634, 5.905], [-2.518, 1.453, 5.902], [-0.0, 0.0, 6.422], [-2.519, -0.001, 6.416], [-3.778, 2.179, 6.417], [-1.26, 2.181, 6.417], [-1.26, 2.179, 7.963], [-5.038, -0.002, 7.968], [-2.52, -0.001, 7.962], [-3.776, 2.182, 7.963], [-5.036, 2.906, 8.467], [-3.778, 0.727, 8.462], [-1.262, 0.725, 8.466], [-2.518, 2.908, 8.468], [-5.04, 2.911, 9.827], [-2.514, 2.901, 9.829], [-1.249, 0.726, 9.826], [-3.78, 0.72, 9.829], [-3.787, 0.762, 13.132], [-1.27, 0.747, 13.062], [-0.064, 2.93, 13.12], [-2.475, 2.93, 13.12], [-5.035, 0.009, 15.221], [-2.54, 0.009, 15.221], [-3.787, 2.185, 15.177], [-1.27, 2.164, 15.16], [-0.02, 1.411, 17.322], [-1.27, 3.587, 17.322], [-2.519, 1.411, 17.322], [-3.787, 3.588, 17.331], [-2.533, 2.813, 19.447], [-3.787, 0.633, 19.447], [-5.042, 2.813, 19.447], [-1.27, 0.633, 19.448], [-0.02, 4.216, 21.573], [-1.269, 2.04, 21.574], [-2.519, 4.216, 21.573], [-3.787, 2.038, 21.566]]}}, {"contact_face": "(101)", "contact_strains_percent": [1.9, -3.2], "area_angstrom2": 43.9, "formula": "C176F16Ni39Ta12", "electron_barrier_eV": 0.93, "hole_barrier_eV": 4.36, "interface_energy_J_per_m2": -2.8, "k_mesh": [6, 4, 1], "largest_force_eV_per_angstrom": 0.243, "relaxation_settled": true, "thickest_mixed_layer_angstrom": 0.0, "contact_atoms": 51, "contact_atoms_over_3.6_angstrom_from_the_semiconductors": 51, "structure_from_the_learned_potential": {"lattice_angstrom": [[0.0, 4.361, 0.0], [-10.071, 0.0, 0.0], [-2.907, 1.287, 40.944]], "species": ["Ni", "Ni", "Ni", "Ni", "Ni", "Ni", "Ta", "Ta", "Ta", "Ni", "Ni", "Ni", "Ni", "Ni", "Ni", "F", "F", "F", "F", "F", "F", "F", "F", "C", "C", "C", "C", "C", "C", "C", "C", "C", "C", "C", "C", "C", "C", "C", "C", "C", "C", "C", "C", "C", "C", "C", "C", "C", "C", "C", "C", "C", "C", "C", "C", "C", "C", "C", "C", "C", "C", "C", "C", "C", "C", "C", "C", "C", "C", "C", "C", "C", "C", "C", "C", "C", "C", "C", "C", "C", "C", "C", "C", "C", "C", "C", "C", "C", "C", "C", "C", "C", "C", "C", "C", "C", "C", "C", "C", "C", "C", "C", "C", "C", "C", "C", "C", "C", "C", "C", "C", "C", "C", "C", "C", "C", "C", "C", "C", "C", "C", "C", "C", "C", "C", "C", "C", "C", "C", "C", "C", "C", "C", "C", "C", "C", "C", "C", "C", "C", "C", "C", "C", "C", "C", "C", "C", "C", "C", "C", "C", "C", "C", "C", "C", "C", "C", "C", "C", "C", "C", "C", "C", "C", "C", "C", "C", "C", "C", "C", "C", "C", "C", "C", "C", "C", "C", "C", "C", "C", "C", "C", "C", "C", "C", "C", "C", "C", "C", "C", "C", "C", "C", "C", "C", "C", "C", "C", "C", "F", "F", "F", "F", "F", "F", "F", "F", "Ni", "Ni", "Ni", "Ni", "Ni", "Ni", "Ta", "Ta", "Ta", "Ni", "Ni", "Ni", "Ni", "Ni", "Ni", "Ni", "Ni", "Ni", "Ta", "Ta", "Ta", "Ni", "Ni", "Ni", "Ni", "Ni", "Ni", "Ni", "Ni", "Ni", "Ta", "Ta", "Ta", "Ni", "Ni", "Ni"], "cartesian_positions_angstrom": [[-4.855, 1.932, -17.25], [-1.5, 0.481, -17.249], [-8.214, 3.389, -17.248], [-5.854, 4.126, -16.442], [-9.212, 1.224, -16.436], [-2.498, 2.675, -16.437], [-6.853, 1.954, -15.545], [-3.499, 0.5, -15.541], [-0.148, 3.422, -15.538], [-1.167, 1.234, -14.924], [-7.874, 4.123, -14.924], [-4.519, 2.666, -14.923], [-8.92, 1.879, -14.066], [-5.552, 0.409, -14.052], [-2.204, 3.366, -14.023], [-5.015, 0.004, -11.908], [-8.812, 2.209, -11.91], [-2.534, 4.374, -11.914], [-3.775, 2.178, -11.906], [-7.569, -0.007, -11.893], [-6.294, 2.182, -11.893], [-1.263, 2.175, -11.9], [-10.054, -0.004, -11.893], [-3.778, 2.185, -10.519], [-7.556, 4.367, -10.508], [-10.07, 4.364, -10.508], [-6.295, 2.182, -10.512], [-5.043, 0.006, -10.501], [-2.519, 4.363, -10.509], [-1.264, 2.18, -10.508], [-8.811, 2.19, -10.495], [-5.036, 2.912, -10.02], [-8.812, 0.736, -10.018], [-3.778, 0.73, -10.028], [-6.298, 0.732, -10.016], [-1.261, 0.726, -10.019], [-0.004, 2.908, -10.02], [-2.521, 2.912, -10.021], [-7.55, 2.913, -10.019], [-6.295, 0.729, -8.467], [-5.035, 2.911, -8.467], [-10.074, 2.91, -8.47], [-3.773, 0.73, -8.473], [-1.263, 0.733, -8.47], [-8.814, 0.727, -8.468], [-2.52, 2.912, -8.47], [-7.554, 2.91, -8.468], [-5.033, 1.455, -7.958], [-2.519, 1.459, -7.958], [-6.295, 3.637, -7.958], [-1.261, 3.64, -7.955], [-10.072, 1.454, -7.957], [-7.555, 1.456, -7.956], [-3.776, 3.641, -7.958], [-8.814, 3.634, -7.958], [-5.037, 1.456, -6.416], [-2.521, 1.458, -6.418], [-6.296, 3.637, -6.419], [-0.004, 1.455, -6.416], [-1.263, 3.637, -6.416], [-7.555, 1.457, -6.416], [-8.816, 3.634, -6.417], [-3.778, 3.638, -6.417], [-2.519, 4.364, -5.905], [-6.296, 2.184, -5.905], [-3.778, 2.184, -5.906], [-7.557, 4.362, -5.904], [-0.003, -0.0, -5.906], [-1.261, 2.185, -5.902], [-8.815, 2.182, -5.903], [-5.037, 4.364, -5.902], [-3.778, 2.184, -4.368], [-2.52, 0.003, -4.367], [-6.293, 2.184, -4.367], [0.002, 0.001, -4.367], [-7.555, 4.365, -4.366], [-1.258, 2.182, -4.365], [-8.811, 2.183, -4.365], [-5.039, 0.003, -4.363], [-3.779, 0.73, -3.851], [-5.035, 2.911, -3.85], [-1.259, 0.727, -3.851], [-2.518, 2.909, -3.853], [-8.813, 0.73, -3.851], [0.001, 2.909, -3.851], [-6.297, 0.731, -3.852], [-7.553, 2.911, -3.852], [-3.777, 0.727, -2.313], [-5.036, 2.907, -2.313], [-1.259, 0.727, -2.313], [-2.518, 2.907, -2.313], [-8.812, 0.727, -2.313], [0.0, 2.907, -2.313], [-6.294, 0.727, -2.313], [-7.553, 2.907, -2.313], [-2.518, 1.454, -1.799], [-3.777, 3.634, -1.799], [0.0, 1.454, -1.799], [-1.259, 3.634, -1.799], [-7.553, 1.454, -1.799], [-8.812, 3.634, -1.799], [-5.036, 1.454, -1.799], [-6.294, 3.634, -1.799], [-2.518, 1.454, -0.257], [-3.777, 3.634, -0.257], [0.0, 1.454, -0.257], [-1.259, 3.634, -0.257], [-7.553, 1.454, -0.257], [-8.812, 3.634, -0.257], [-5.036, 1.454, -0.257], [-6.294, 3.634, -0.257], [-1.259, 2.18, 0.257], [-2.518, 4.361, 0.257], [-8.812, 2.18, 0.257], [0.0, 4.361, 0.257], [-6.294, 2.18, 0.257], [-7.553, 4.361, 0.257], [-3.777, 2.18, 0.257], [-5.036, 4.361, 0.257], [-1.259, 2.18, 1.799], [-2.518, 4.361, 1.799], [-8.812, 2.18, 1.799], [0.0, 4.361, 1.799], [-6.294, 2.18, 1.799], [-7.553, 4.361, 1.799], [-3.777, 2.18, 1.799], [-5.036, 4.361, 1.799], [0.0, 2.907, 2.313], [-1.259, 0.727, 2.313], [-7.553, 2.907, 2.313], [-8.812, 0.727, 2.313], [-5.036, 2.907, 2.313], [-6.294, 0.727, 2.313], [-2.518, 2.907, 2.313], [-3.777, 0.727, 2.313], [0.003, 2.907, 3.853], [-1.256, 0.726, 3.851], [-7.55, 2.908, 3.852], [-8.809, 0.728, 3.852], [-5.031, 2.907, 3.853], [-6.292, 0.728, 3.852], [-2.516, 2.907, 3.851], [-3.774, 0.727, 3.852], [-3.773, 3.634, 4.364], [-8.81, 3.634, 4.364], [-2.515, 1.454, 4.363], [-5.033, 1.453, 4.364], [-6.29, 3.634, 4.364], [-7.55, 1.455, 4.364], [-1.257, 3.633, 4.364], [-10.07, 1.453, 4.365], [-3.774, 3.635, 5.901], [-2.512, 1.454, 5.9], [-6.292, 3.634, 5.902], [-5.033, 1.454, 5.903], [-8.808, 3.633, 5.901], [-7.552, 1.453, 5.903], [0.003, 1.454, 5.903], [-1.254, 3.633, 5.903], [-5.033, -0.001, 6.412], [-3.772, 2.181, 6.412], [-1.255, 2.18, 6.415], [0.005, 0.0, 6.411], [-6.293, 2.181, 6.416], [-8.81, 2.18, 6.414], [-7.55, 4.359, 6.414], [-2.514, 0.0, 6.412], [-5.032, 0.0, 7.954], [0.005, 0.001, 7.952], [-3.772, 2.18, 7.952], [-8.81, 2.181, 7.956], [-1.255, 2.182, 7.955], [-6.29, 2.18, 7.955], [-7.549, 4.362, 7.954], [-2.515, 4.363, 7.952], [-10.068, 2.909, 8.468], [-5.032, 2.906, 8.463], [-1.256, 0.725, 8.462], [-2.515, 2.908, 8.464], [-3.772, 0.728, 8.462], [-6.291, 0.727, 8.466], [-7.549, 2.907, 8.465], [-8.808, 0.726, 8.467], [-1.258, 0.728, 10.013], [-6.291, 0.726, 10.018], [-5.032, 2.904, 10.013], [-2.515, 2.907, 10.014], [0.005, 2.907, 10.018], [-3.774, 0.726, 10.013], [-8.81, 0.728, 10.017], [-7.549, 2.908, 10.018], [-6.289, 3.632, 10.494], [-2.516, 1.455, 10.49], [-8.808, 3.638, 10.501], [-3.776, 3.633, 10.504], [-1.256, 3.634, 10.508], [0.0, 1.452, 10.503], [-5.032, 1.452, 10.506], [-7.55, 1.453, 10.51], [-1.251, 3.634, 11.893], [-3.774, 3.638, 11.888], [-5.024, 1.459, 11.891], [0.003, 1.458, 11.895], [-6.287, 3.644, 11.901], [-7.544, 1.448, 11.898], [-2.522, 1.454, 11.905], [-8.811, 3.641, 11.905], [-9.091, 0.284, 14.014], [-5.74, 3.243, 14.044], [-2.375, 1.774, 14.057], [-6.77, 0.988, 14.913], [-3.414, 3.892, 14.916], [-10.121, 2.42, 14.915], [-1.073, 0.23, 15.529], [-7.792, 3.151, 15.532], [-4.438, 1.698, 15.537], [-8.792, 0.978, 16.429], [-2.078, 2.43, 16.429], [-5.436, 3.889, 16.436], [-3.078, 0.263, 17.238], [-9.792, 3.17, 17.238], [-6.438, 1.719, 17.24], [-4.082, 2.445, 18.013], [-7.44, 3.899, 18.013], [-0.725, 0.99, 18.01], [-5.09, 0.274, 18.846], [-8.448, 1.727, 18.844], [-1.733, 3.18, 18.844], [-2.741, 1.009, 19.658], [-6.099, 2.463, 19.658], [-9.456, 3.916, 19.657], [-3.742, 3.196, 20.468], [-7.099, 0.289, 20.467], [-0.385, 1.742, 20.466], [-4.74, 1.024, 21.28], [-8.097, 2.476, 21.279], [-1.384, 3.93, 21.28], [-5.75, 3.211, 22.091], [-9.108, 0.302, 22.09], [-2.394, 1.757, 22.092], [-3.399, 3.949, 22.927], [-6.755, 1.04, 22.924], [-10.113, 2.494, 22.925]]}, "structure_relaxed_in_r2scan": {"lattice_angstrom": [[0.0, 4.361, 0.0], [-10.071, 0.0, 0.0], [-2.932, 1.294, 42.433]], "species": ["Ni", "Ni", "Ni", "Ni", "Ni", "Ni", "Ta", "Ta", "Ta", "Ni", "Ni", "Ni", "Ni", "Ni", "Ni", "F", "F", "F", "F", "F", "F", "F", "F", "C", "C", "C", "C", "C", "C", "C", "C", "C", "C", "C", "C", "C", "C", "C", "C", "C", "C", "C", "C", "C", "C", "C", "C", "C", "C", "C", "C", "C", "C", "C", "C", "C", "C", "C", "C", "C", "C", "C", "C", "C", "C", "C", "C", "C", "C", "C", "C", "C", "C", "C", "C", "C", "C", "C", "C", "C", "C", "C", "C", "C", "C", "C", "C", "C", "C", "C", "C", "C", "C", "C", "C", "C", "C", "C", "C", "C", "C", "C", "C", "C", "C", "C", "C", "C", "C", "C", "C", "C", "C", "C", "C", "C", "C", "C", "C", "C", "C", "C", "C", "C", "C", "C", "C", "C", "C", "C", "C", "C", "C", "C", "C", "C", "C", "C", "C", "C", "C", "C", "C", "C", "C", "C", "C", "C", "C", "C", "C", "C", "C", "C", "C", "C", "C", "C", "C", "C", "C", "C", "C", "C", "C", "C", "C", "C", "C", "C", "C", "C", "C", "C", "C", "C", "C", "C", "C", "C", "C", "C", "C", "C", "C", "C", "C", "C", "C", "C", "C", "C", "C", "C", "C", "C", "C", "C", "C", "F", "F", "F", "F", "F", "F", "F", "F", "Ni", "Ni", "Ni", "Ni", "Ni", "Ni", "Ta", "Ta", "Ta", "Ni", "Ni", "Ni", "Ni", "Ni", "Ni", "Ni", "Ni", "Ni", "Ta", "Ta", "Ta", "Ni", "Ni", "Ni", "Ni", "Ni", "Ni", "Ni", "Ni", "Ni", "Ta", "Ta", "Ta", "Ni", "Ni", "Ni"], "cartesian_positions_angstrom": [[-4.841, 1.938, -18.072], [-1.486, 0.485, -18.072], [-8.2, 3.392, -18.073], [-5.85, 4.121, -17.298], [-9.208, 1.213, -17.299], [-2.494, 2.668, -17.296], [-6.854, 1.948, -16.385], [-3.497, 0.496, -16.379], [-0.14, 3.402, -16.381], [-1.169, 1.196, -15.718], [-7.882, 4.101, -15.719], [-4.528, 2.651, -15.718], [-8.908, 1.857, -14.916], [-5.554, 0.41, -14.912], [-2.193, 3.315, -14.91], [-5.037, -0.011, -11.885], [-8.81, 2.193, -11.884], [-2.518, 4.362, -11.887], [-3.777, 2.179, -11.886], [-7.56, -0.008, -11.881], [-6.281, 2.184, -11.887], [-1.256, 2.192, -11.885], [-10.065, 0.006, -11.885], [-3.779, 2.183, -10.528], [-7.552, 4.364, -10.522], [-10.069, 4.366, -10.526], [-6.292, 2.183, -10.526], [-5.038, 0.002, -10.524], [-2.518, 4.364, -10.527], [-1.257, 2.182, -10.526], [-8.81, 2.181, -10.524], [-5.034, 2.911, -10.021], [-8.811, 0.73, -10.02], [-3.778, 0.728, -10.022], [-6.293, 0.73, -10.018], [-1.259, 0.727, -10.02], [0.003, 2.91, -10.025], [-2.517, 2.909, -10.025], [-7.553, 2.908, -10.023], [-6.292, 0.728, -8.473], [-5.035, 2.908, -8.476], [-10.071, 2.908, -8.477], [-3.773, 0.727, -8.474], [-1.258, 0.729, -8.474], [-8.811, 0.728, -8.474], [-2.518, 2.909, -8.478], [-7.552, 2.908, -8.476], [-5.033, 1.454, -7.96], [-2.516, 1.457, -7.96], [-6.294, 3.635, -7.959], [-1.259, 3.635, -7.964], [-10.07, 1.455, -7.961], [-7.551, 1.454, -7.961], [-3.776, 3.634, -7.958], [-8.811, 3.634, -7.961], [-5.033, 1.456, -6.417], [-2.517, 1.456, -6.419], [-6.293, 3.634, -6.418], [0.002, 1.453, -6.42], [-1.258, 3.637, -6.422], [-7.551, 1.454, -6.42], [-8.811, 3.634, -6.418], [-3.775, 3.634, -6.416], [-2.517, 4.362, -5.907], [-6.294, 2.182, -5.905], [-3.774, 2.182, -5.904], [-7.551, 4.362, -5.907], [0.001, 0.001, -5.905], [-1.256, 2.183, -5.909], [-8.81, 2.178, -5.909], [-5.035, 4.361, -5.91], [-3.776, 2.182, -4.364], [-2.515, 0.001, -4.366], [-6.294, 2.18, -4.364], [0.002, 0.001, -4.366], [-7.554, 4.361, -4.366], [-1.257, 2.18, -4.367], [-8.812, 2.181, -4.369], [-5.034, 0.001, -4.369], [-3.775, 0.727, -3.854], [-5.035, 2.909, -3.854], [-1.256, 0.727, -3.853], [-2.515, 2.908, -3.854], [-8.812, 0.729, -3.854], [0.002, 2.908, -3.854], [-6.294, 0.725, -3.854], [-7.554, 2.907, -3.854], [-3.777, 0.727, -2.313], [-5.036, 2.907, -2.313], [-1.259, 0.727, -2.313], [-2.518, 2.907, -2.313], [-8.812, 0.727, -2.313], [0.0, 2.907, -2.313], [-6.294, 0.727, -2.313], [-7.553, 2.907, -2.313], [-2.518, 1.454, -1.799], [-3.777, 3.634, -1.799], [0.0, 1.454, -1.799], [-1.259, 3.634, -1.799], [-7.553, 1.454, -1.799], [-8.812, 3.634, -1.799], [-5.036, 1.454, -1.799], [-6.294, 3.634, -1.799], [-2.518, 1.454, -0.257], [-3.777, 3.634, -0.257], [0.0, 1.454, -0.257], [-1.259, 3.634, -0.257], [-7.553, 1.454, -0.257], [-8.812, 3.634, -0.257], [-5.036, 1.454, -0.257], [-6.294, 3.634, -0.257], [-1.259, 2.18, 0.257], [-2.518, 4.361, 0.257], [-8.812, 2.18, 0.257], [0.0, 4.361, 0.257], [-6.294, 2.18, 0.257], [-7.553, 4.361, 0.257], [-3.777, 2.18, 0.257], [-5.036, 4.361, 0.257], [-1.259, 2.18, 1.799], [-2.518, 4.361, 1.799], [-8.812, 2.18, 1.799], [0.0, 4.361, 1.799], [-6.294, 2.18, 1.799], [-7.553, 4.361, 1.799], [-3.777, 2.18, 1.799], [-5.036, 4.361, 1.799], [0.0, 2.907, 2.313], [-1.259, 0.727, 2.313], [-7.553, 2.907, 2.313], [-8.812, 0.727, 2.313], [-5.036, 2.907, 2.313], [-6.294, 0.727, 2.313], [-2.518, 2.907, 2.313], [-3.777, 0.727, 2.313], [-0.003, 2.907, 3.856], [-1.26, 0.727, 3.856], [-7.553, 2.906, 3.857], [-8.813, 0.726, 3.855], [-5.035, 2.908, 3.855], [-6.294, 0.726, 3.856], [-2.517, 2.91, 3.857], [-3.777, 0.729, 3.855], [-3.777, 3.636, 4.369], [-8.814, 3.633, 4.369], [-2.518, 1.455, 4.37], [-5.036, 1.455, 4.371], [-6.294, 3.633, 4.373], [-7.555, 1.451, 4.368], [-1.259, 3.635, 4.372], [-10.071, 1.453, 4.37], [-3.78, 3.634, 5.91], [-2.518, 1.456, 5.912], [-6.294, 3.635, 5.915], [-5.035, 1.454, 5.912], [-8.812, 3.635, 5.912], [-7.555, 1.452, 5.908], [0.0, 1.454, 5.912], [-1.259, 3.635, 5.911], [-5.036, 0.002, 6.425], [-3.777, 2.182, 6.423], [-1.259, 2.182, 6.423], [-0.001, -0.0, 6.426], [-6.297, 2.179, 6.423], [-8.81, 2.18, 6.423], [-7.553, 4.362, 6.421], [-2.519, 0.0, 6.421], [-5.034, 0.001, 7.967], [0.0, 0.002, 7.97], [-3.777, 2.182, 7.964], [-8.811, 2.182, 7.966], [-1.258, 2.183, 7.966], [-6.293, 2.18, 7.967], [-7.552, 4.366, 7.962], [-2.52, 4.36, 7.965], [-10.069, 2.908, 8.484], [-5.034, 2.908, 8.48], [-1.262, 0.728, 8.482], [-2.519, 2.908, 8.478], [-3.776, 0.73, 8.479], [-6.293, 0.725, 8.485], [-7.552, 2.912, 8.48], [-8.81, 0.728, 8.481], [-1.259, 0.729, 10.034], [-6.292, 0.726, 10.033], [-5.036, 2.91, 10.026], [-2.518, 2.902, 10.027], [0.002, 2.909, 10.029], [-3.777, 0.729, 10.028], [-8.812, 0.726, 10.027], [-7.552, 2.907, 10.032], [-6.292, 3.634, 10.533], [-2.52, 1.451, 10.533], [-8.813, 3.636, 10.53], [-3.777, 3.634, 10.531], [-1.259, 3.632, 10.531], [0.004, 1.456, 10.529], [-5.035, 1.457, 10.533], [-7.554, 1.449, 10.532], [-1.267, 3.638, 11.891], [-3.773, 3.637, 11.892], [-5.036, 1.455, 11.894], [0.017, 1.461, 11.892], [-6.28, 3.647, 11.899], [-7.55, 1.445, 11.893], [-2.514, 1.454, 11.896], [-8.811, 3.634, 11.894], [-9.094, 0.338, 14.71], [-5.734, 3.24, 14.71], [-2.379, 1.793, 14.71], [-6.763, 0.996, 15.52], [-3.408, 3.907, 15.519], [-10.12, 2.453, 15.52], [-1.079, 0.245, 16.18], [-7.793, 3.15, 16.18], [-4.435, 1.699, 16.183], [-8.797, 0.978, 17.093], [-2.083, 2.433, 17.093], [-5.441, 3.886, 17.093], [-3.091, 0.255, 17.871], [-9.805, 3.162, 17.871], [-6.448, 1.708, 17.871], [-4.092, 2.436, 18.66], [-7.449, 3.889, 18.659], [-0.735, 0.982, 18.659], [-5.101, 0.271, 19.493], [-8.458, 1.724, 19.493], [-1.744, 3.178, 19.493], [-2.752, 1.006, 20.304], [-6.109, 2.46, 20.304], [-9.466, 3.913, 20.304], [-3.755, 3.198, 21.117], [-7.111, 0.29, 21.117], [-0.397, 1.743, 21.116], [-4.758, 1.027, 21.929], [-8.114, 2.48, 21.929], [-1.4, 3.934, 21.929], [-5.765, 3.216, 22.74], [-9.122, 0.308, 22.739], [-2.409, 1.762, 22.739], [-3.417, 3.959, 23.573], [-6.773, 1.051, 23.574], [-10.13, 2.504, 23.571]]}}, {"contact_face": "(101)", "contact_strains_percent": [1.9, -3.2], "area_angstrom2": 43.9, "formula": "C176F16Ni39Ta12", "electron_barrier_eV": 0.9, "hole_barrier_eV": 4.4, "interface_energy_J_per_m2": -2.81, "k_mesh": [6, 4, 1], "largest_force_eV_per_angstrom": 0.256, "relaxation_settled": true, "thickest_mixed_layer_angstrom": 0.0, "contact_atoms": 51, "contact_atoms_over_3.6_angstrom_from_the_semiconductors": 51, "structure_from_the_learned_potential": {"lattice_angstrom": [[0.0, 4.361, 0.0], [-10.071, 0.0, 0.0], [0.186, 0.863, 40.9]], "species": ["Ni", "Ni", "Ni", "Ni", "Ni", "Ni", "Ta", "Ta", "Ta", "Ni", "Ni", "Ni", "Ni", "Ni", "Ni", "F", "F", "F", "F", "F", "F", "F", "F", "C", "C", "C", "C", "C", "C", "C", "C", "C", "C", "C", "C", "C", "C", "C", "C", "C", "C", "C", "C", "C", "C", "C", "C", "C", "C", "C", "C", "C", "C", "C", "C", "C", "C", "C", "C", "C", "C", "C", "C", "C", "C", "C", "C", "C", "C", "C", "C", "C", "C", "C", "C", "C", "C", "C", "C", "C", "C", "C", "C", "C", "C", "C", "C", "C", "C", "C", "C", "C", "C", "C", "C", "C", "C", "C", "C", "C", "C", "C", "C", "C", "C", "C", "C", "C", "C", "C", "C", "C", "C", "C", "C", "C", "C", "C", "C", "C", "C", "C", "C", "C", "C", "C", "C", "C", "C", "C", "C", "C", "C", "C", "C", "C", "C", "C", "C", "C", "C", "C", "C", "C", "C", "C", "C", "C", "C", "C", "C", "C", "C", "C", "C", "C", "C", "C", "C", "C", "C", "C", "C", "C", "C", "C", "C", "C", "C", "C", "C", "C", "C", "C", "C", "C", "C", "C", "C", "C", "C", "C", "C", "C", "C", "C", "C", "C", "C", "C", "C", "C", "C", "C", "C", "C", "C", "C", "C", "F", "F", "F", "F", "F", "F", "F", "F", "Ni", "Ni", "Ni", "Ni", "Ni", "Ni", "Ta", "Ta", "Ta", "Ni", "Ni", "Ni", "Ni", "Ni", "Ni", "Ni", "Ni", "Ni", "Ta", "Ta", "Ta", "Ni", "Ni", "Ni", "Ni", "Ni", "Ni", "Ni", "Ni", "Ni", "Ta", "Ta", "Ta", "Ni", "Ni", "Ni"], "cartesian_positions_angstrom": [[-7.393, 1.75, -17.251], [-4.038, 0.299, -17.252], [-0.678, 3.203, -17.25], [-3.037, 2.468, -16.444], [-6.393, 3.918, -16.439], [-9.749, 1.008, -16.438], [-2.039, 0.275, -15.546], [-5.396, 1.732, -15.542], [-8.745, 3.169, -15.54], [-7.723, 0.998, -14.925], [-1.015, 2.468, -14.926], [-4.374, 3.93, -14.923], [-10.044, 0.348, -14.066], [-3.34, 1.826, -14.06], [-6.695, 3.224, -14.022], [-6.294, 2.195, -11.906], [-3.772, 2.196, -11.906], [0.005, 4.376, -11.907], [-2.521, 4.362, -11.893], [-5.027, -0.018, -11.895], [-7.554, 0.004, -11.897], [-1.253, 2.163, -11.889], [-8.814, 2.173, -11.894], [-2.522, -0.002, -10.51], [-5.038, 0.001, -10.511], [-6.298, 2.183, -10.502], [-1.256, 2.179, -10.506], [-7.549, -0.001, -10.505], [-8.817, 2.183, -10.511], [-3.771, 2.181, -10.498], [-10.071, 0.001, -10.495], [-6.294, 0.728, -10.015], [-5.035, 2.907, -10.024], [-7.558, 2.907, -10.017], [-2.515, 2.906, -10.014], [-1.262, 0.723, -10.018], [-8.81, 0.727, -10.02], [-3.78, 0.727, -10.016], [-0.002, 2.908, -10.011], [-6.294, 0.727, -8.471], [-2.517, 2.906, -8.47], [-7.552, 2.906, -8.471], [-5.036, 2.906, -8.473], [-3.775, 0.726, -8.469], [-1.257, 0.726, -8.469], [-8.813, 0.727, -8.47], [-10.07, 2.906, -8.467], [-3.776, 3.632, -7.956], [-6.294, 3.635, -7.957], [-2.518, 1.453, -7.955], [-7.552, 1.452, -7.957], [-8.812, 3.633, -7.958], [-5.035, 1.453, -7.959], [-10.07, 1.454, -7.954], [-1.258, 3.632, -7.958], [-6.294, 3.634, -6.416], [-3.778, 3.634, -6.416], [-10.071, 1.455, -6.414], [-2.515, 1.452, -6.415], [-5.034, 1.452, -6.417], [-7.555, 1.453, -6.416], [-8.812, 3.632, -6.416], [-1.259, 3.631, -6.417], [-8.813, 2.179, -5.904], [-10.07, 0.001, -5.905], [-1.258, 2.179, -5.903], [-3.774, 2.18, -5.905], [-7.553, -0.001, -5.904], [-6.295, 2.18, -5.903], [-2.518, -0.001, -5.906], [-5.035, -0.002, -5.903], [-0.0, 4.361, -4.362], [-1.26, 2.178, -4.364], [-6.293, 2.18, -4.361], [-8.811, 2.18, -4.364], [-7.552, -0.001, -4.363], [-2.519, 4.362, -4.364], [-3.777, 2.181, -4.363], [-5.037, -0.002, -4.363], [-3.779, 0.727, -3.851], [-5.035, 2.908, -3.849], [-1.259, 0.726, -3.849], [-2.518, 2.907, -3.85], [-8.811, 0.727, -3.851], [0.0, 2.905, -3.852], [-6.293, 0.726, -3.85], [-7.553, 2.907, -3.851], [-3.777, 0.727, -2.313], [-5.036, 2.907, -2.313], [-1.259, 0.727, -2.313], [-2.518, 2.907, -2.313], [-8.812, 0.727, -2.313], [0.0, 2.907, -2.313], [-6.294, 0.727, -2.313], [-7.553, 2.907, -2.313], [-2.518, 1.454, -1.799], [-3.777, 3.634, -1.799], [0.0, 1.454, -1.799], [-1.259, 3.634, -1.799], [-7.553, 1.454, -1.799], [-8.812, 3.634, -1.799], [-5.036, 1.454, -1.799], [-6.294, 3.634, -1.799], [-2.518, 1.454, -0.257], [-3.777, 3.634, -0.257], [0.0, 1.454, -0.257], [-1.259, 3.634, -0.257], [-7.553, 1.454, -0.257], [-8.812, 3.634, -0.257], [-5.036, 1.454, -0.257], [-6.294, 3.634, -0.257], [-1.259, 2.18, 0.257], [-2.518, 4.361, 0.257], [-8.812, 2.18, 0.257], [0.0, 4.361, 0.257], [-6.294, 2.18, 0.257], [-7.553, 4.361, 0.257], [-3.777, 2.18, 0.257], [-5.036, 4.361, 0.257], [-1.259, 2.18, 1.799], [-2.518, 4.361, 1.799], [-8.812, 2.18, 1.799], [0.0, 4.361, 1.799], [-6.294, 2.18, 1.799], [-7.553, 4.361, 1.799], [-3.777, 2.18, 1.799], [-5.036, 4.361, 1.799], [0.0, 2.907, 2.313], [-1.259, 0.727, 2.313], [-7.553, 2.907, 2.313], [-8.812, 0.727, 2.313], [-5.036, 2.907, 2.313], [-6.294, 0.727, 2.313], [-2.518, 2.907, 2.313], [-3.777, 0.727, 2.313], [-0.0, 2.906, 3.85], [-1.257, 0.726, 3.851], [-7.554, 2.909, 3.851], [-8.814, 0.727, 3.849], [-5.036, 2.907, 3.854], [-6.293, 0.725, 3.85], [-2.518, 2.907, 3.851], [-3.778, 0.726, 3.85], [-8.814, 3.635, 4.361], [-10.071, 1.454, 4.361], [-7.554, 1.453, 4.362], [-3.776, 3.634, 4.362], [-2.518, 1.452, 4.363], [-1.259, 3.632, 4.363], [-6.295, 3.634, 4.363], [-5.036, 1.452, 4.364], [-0.0, 1.453, 5.901], [-8.813, 3.632, 5.902], [-3.776, 3.632, 5.903], [-2.52, 1.452, 5.905], [-7.553, 1.451, 5.904], [-1.26, 3.634, 5.905], [-6.298, 3.632, 5.904], [-5.038, 1.452, 5.905], [-8.812, 2.178, 6.414], [-3.778, 2.178, 6.414], [-10.07, 4.36, 6.415], [-1.26, 2.179, 6.412], [-6.296, 2.178, 6.416], [-2.519, 4.36, 6.415], [-7.556, 4.36, 6.414], [-5.036, 4.356, 6.415], [-8.812, 2.18, 7.957], [-0.001, 4.359, 7.956], [-3.78, 2.179, 7.956], [-1.262, 2.18, 7.953], [-2.52, 4.36, 7.956], [-7.557, -0.002, 7.956], [-6.296, 2.18, 7.956], [-5.037, 4.358, 7.955], [-8.816, 0.725, 8.47], [-0.003, 2.905, 8.467], [-1.259, 0.728, 8.466], [-7.553, 2.906, 8.47], [-2.519, 2.905, 8.467], [-5.038, 2.908, 8.466], [-6.294, 0.724, 8.465], [-3.781, 0.724, 8.467], [-1.26, 0.727, 10.011], [-5.04, 2.906, 10.015], [-8.817, 0.725, 10.017], [-0.002, 2.905, 10.016], [-7.555, 2.907, 10.012], [-2.521, 2.91, 10.014], [-6.297, 0.729, 10.016], [-3.779, 0.726, 10.018], [-6.298, 3.634, 10.507], [-8.813, 3.63, 10.499], [-3.781, 3.632, 10.503], [-5.038, 1.453, 10.498], [-7.558, 1.455, 10.501], [-0.002, 1.453, 10.502], [-1.262, 3.636, 10.5], [-2.518, 1.454, 10.503], [-6.301, 3.639, 11.892], [-7.561, 1.451, 11.892], [-8.801, 3.643, 11.908], [-3.784, 3.629, 11.893], [-10.065, 1.452, 11.893], [-2.524, 1.464, 11.894], [-1.255, 3.63, 11.896], [-5.018, 1.452, 11.901], [-9.23, 2.644, 13.973], [-5.864, 1.162, 13.987], [-2.513, 4.081, 13.976], [-1.483, 1.957, 14.875], [-8.196, 0.507, 14.877], [-4.835, 3.402, 14.877], [-7.175, 2.695, 15.482], [-0.464, 4.148, 15.485], [-3.816, 1.232, 15.488], [-9.533, 1.955, 16.383], [-6.176, 0.5, 16.385], [-2.818, 3.404, 16.392], [-8.534, 4.12, 17.195], [-1.819, 1.212, 17.197], [-5.178, 2.666, 17.195], [-4.171, 0.486, 17.966], [-0.813, 3.393, 17.965], [-7.528, 1.94, 17.963], [-3.166, 2.654, 18.8], [0.192, 1.2, 18.798], [-6.524, 4.108, 18.798], [-5.514, 1.92, 19.611], [-2.156, 0.466, 19.612], [-8.87, 3.373, 19.612], [-4.514, 4.094, 20.422], [-1.156, 2.639, 20.423], [-7.871, 1.186, 20.422], [-3.514, 1.906, 21.234], [-0.156, 0.452, 21.233], [-6.871, 3.359, 21.233], [-2.506, 4.077, 22.045], [-9.22, 2.622, 22.046], [-5.864, 1.169, 22.046], [-4.856, 3.34, 22.877], [-1.499, 1.886, 22.878], [-8.212, 0.432, 22.879]]}, "structure_relaxed_in_r2scan": {"lattice_angstrom": [[0.0, 4.361, 0.0], [-10.071, 0.0, 0.0], [0.271, 0.879, 42.403]], "species": ["Ni", "Ni", "Ni", "Ni", "Ni", "Ni", "Ta", "Ta", "Ta", "Ni", "Ni", "Ni", "Ni", "Ni", "Ni", "F", "F", "F", "F", "F", "F", "F", "F", "C", "C", "C", "C", "C", "C", "C", "C", "C", "C", "C", "C", "C", "C", "C", "C", "C", "C", "C", "C", "C", "C", "C", "C", "C", "C", "C", "C", "C", "C", "C", "C", "C", "C", "C", "C", "C", "C", "C", "C", "C", "C", "C", "C", "C", "C", "C", "C", "C", "C", "C", "C", "C", "C", "C", "C", "C", "C", "C", "C", "C", "C", "C", "C", "C", "C", "C", "C", "C", "C", "C", "C", "C", "C", "C", "C", "C", "C", "C", "C", "C", "C", "C", "C", "C", "C", "C", "C", "C", "C", "C", "C", "C", "C", "C", "C", "C", "C", "C", "C", "C", "C", "C", "C", "C", "C", "C", "C", "C", "C", "C", "C", "C", "C", "C", "C", "C", "C", "C", "C", "C", "C", "C", "C", "C", "C", "C", "C", "C", "C", "C", "C", "C", "C", "C", "C", "C", "C", "C", "C", "C", "C", "C", "C", "C", "C", "C", "C", "C", "C", "C", "C", "C", "C", "C", "C", "C", "C", "C", "C", "C", "C", "C", "C", "C", "C", "C", "C", "C", "C", "C", "C", "C", "C", "C", "C", "F", "F", "F", "F", "F", "F", "F", "F", "Ni", "Ni", "Ni", "Ni", "Ni", "Ni", "Ta", "Ta", "Ta", "Ni", "Ni", "Ni", "Ni", "Ni", "Ni", "Ni", "Ni", "Ni", "Ta", "Ta", "Ta", "Ni", "Ni", "Ni", "Ni", "Ni", "Ni", "Ni", "Ni", "Ni", "Ta", "Ta", "Ta", "Ni", "Ni", "Ni"], "cartesian_positions_angstrom": [[-7.418, 1.736, -18.063], [-4.063, 0.282, -18.064], [-0.704, 3.19, -18.065], [-3.055, 2.461, -17.29], [-6.411, 3.914, -17.287], [-9.768, 1.008, -17.29], [-2.05, 0.272, -16.377], [-5.407, 1.724, -16.371], [-8.764, 3.18, -16.374], [-7.735, 1.025, -15.71], [-1.022, 2.481, -15.712], [-4.377, 3.931, -15.71], [-10.067, 0.366, -14.909], [-3.348, 1.812, -14.906], [-6.711, 3.268, -14.904], [-6.295, 2.18, -11.892], [-3.775, 2.186, -11.896], [0.001, 4.36, -11.894], [-2.515, 4.355, -11.89], [-5.03, -0.006, -11.893], [-7.55, 0.002, -11.889], [-1.258, 2.185, -11.892], [-8.806, 2.181, -11.889], [-2.518, 0.002, -10.529], [-5.033, 0.0, -10.531], [-6.293, 2.182, -10.528], [-1.26, 2.18, -10.531], [-7.552, -0.002, -10.526], [-8.812, 2.179, -10.528], [-3.774, 2.181, -10.529], [-10.072, -0.0, -10.526], [-6.292, 0.727, -10.029], [-5.033, 2.909, -10.028], [-7.554, 2.905, -10.027], [-2.516, 2.909, -10.029], [-1.259, 0.728, -10.026], [-8.811, 0.726, -10.027], [-3.776, 0.728, -10.027], [-0.001, 2.905, -10.027], [-6.293, 0.727, -8.481], [-2.518, 2.91, -8.482], [-7.552, 2.907, -8.48], [-5.035, 2.91, -8.482], [-3.776, 0.729, -8.48], [-1.26, 0.727, -8.48], [-8.811, 0.727, -8.48], [-10.071, 2.908, -8.48], [-3.776, 3.637, -7.965], [-6.295, 3.635, -7.965], [-2.518, 1.456, -7.965], [-7.552, 1.454, -7.966], [-8.811, 3.634, -7.968], [-5.035, 1.456, -7.967], [-10.071, 1.453, -7.966], [-1.259, 3.634, -7.965], [-6.294, 3.636, -6.423], [-3.776, 3.635, -6.423], [-10.07, 1.454, -6.424], [-2.518, 1.454, -6.423], [-5.035, 1.454, -6.425], [-7.553, 1.456, -6.425], [-8.811, 3.635, -6.426], [-1.258, 3.633, -6.423], [-8.812, 2.182, -5.91], [-10.07, -0.0, -5.911], [-1.258, 2.18, -5.91], [-3.777, 2.181, -5.909], [-7.554, 0.002, -5.911], [-6.293, 2.182, -5.911], [-2.517, 0.001, -5.909], [-5.034, 0.001, -5.908], [0.002, 4.361, -4.369], [-1.257, 2.179, -4.368], [-6.294, 2.181, -4.368], [-8.811, 2.182, -4.368], [-7.552, 0.001, -4.369], [-2.516, 4.359, -4.367], [-3.776, 2.18, -4.368], [-5.034, 0.001, -4.367], [-3.774, 0.726, -3.854], [-5.034, 2.907, -3.855], [-1.257, 0.726, -3.854], [-2.516, 2.905, -3.854], [-8.811, 0.728, -3.855], [0.0, 2.908, -3.854], [-6.294, 0.728, -3.854], [-7.552, 2.909, -3.854], [-3.777, 0.727, -2.313], [-5.036, 2.907, -2.313], [-1.259, 0.727, -2.313], [-2.518, 2.907, -2.313], [-8.812, 0.727, -2.313], [0.0, 2.907, -2.313], [-6.294, 0.727, -2.313], [-7.553, 2.907, -2.313], [-2.518, 1.454, -1.799], [-3.777, 3.634, -1.799], [0.0, 1.454, -1.799], [-1.259, 3.634, -1.799], [-7.553, 1.454, -1.799], [-8.812, 3.634, -1.799], [-5.036, 1.454, -1.799], [-6.294, 3.634, -1.799], [-2.518, 1.454, -0.257], [-3.777, 3.634, -0.257], [0.0, 1.454, -0.257], [-1.259, 3.634, -0.257], [-7.553, 1.454, -0.257], [-8.812, 3.634, -0.257], [-5.036, 1.454, -0.257], [-6.294, 3.634, -0.257], [-1.259, 2.18, 0.257], [-2.518, 4.361, 0.257], [-8.812, 2.18, 0.257], [0.0, 4.361, 0.257], [-6.294, 2.18, 0.257], [-7.553, 4.361, 0.257], [-3.777, 2.18, 0.257], [-5.036, 4.361, 0.257], [-1.259, 2.18, 1.799], [-2.518, 4.361, 1.799], [-8.812, 2.18, 1.799], [0.0, 4.361, 1.799], [-6.294, 2.18, 1.799], [-7.553, 4.361, 1.799], [-3.777, 2.18, 1.799], [-5.036, 4.361, 1.799], [0.0, 2.907, 2.313], [-1.259, 0.727, 2.313], [-7.553, 2.907, 2.313], [-8.812, 0.727, 2.313], [-5.036, 2.907, 2.313], [-6.294, 0.727, 2.313], [-2.518, 2.907, 2.313], [-3.777, 0.727, 2.313], [-0.001, 2.905, 3.856], [-1.261, 0.726, 3.856], [-7.552, 2.908, 3.855], [-8.812, 0.725, 3.856], [-5.038, 2.908, 3.855], [-6.296, 0.728, 3.855], [-2.52, 2.907, 3.855], [-3.779, 0.726, 3.855], [-8.813, 3.631, 4.371], [-10.072, 1.451, 4.368], [-7.555, 1.455, 4.37], [-3.779, 3.634, 4.368], [-2.52, 1.453, 4.368], [-1.261, 3.632, 4.368], [-6.295, 3.636, 4.37], [-5.037, 1.455, 4.369], [-0.002, 1.452, 5.91], [-8.815, 3.635, 5.913], [-3.78, 3.634, 5.909], [-2.52, 1.451, 5.911], [-7.556, 1.455, 5.913], [-1.261, 3.631, 5.91], [-6.295, 3.637, 5.912], [-5.037, 1.455, 5.911], [-8.816, 2.18, 6.426], [-3.778, 2.181, 6.424], [-10.075, 4.36, 6.426], [-1.261, 2.177, 6.424], [-6.296, 2.182, 6.424], [-2.52, 4.358, 6.424], [-7.555, 4.362, 6.426], [-5.036, 4.362, 6.426], [-8.815, 2.181, 7.969], [-0.005, 4.36, 7.968], [-3.777, 2.18, 7.966], [-1.263, 2.179, 7.966], [-2.518, 4.359, 7.966], [-7.555, 0.001, 7.968], [-6.296, 2.182, 7.966], [-5.038, 4.362, 7.968], [-8.816, 0.726, 8.482], [-0.005, 2.906, 8.484], [-1.263, 0.727, 8.484], [-7.555, 2.908, 8.481], [-2.52, 2.906, 8.484], [-5.036, 2.907, 8.481], [-6.296, 0.729, 8.48], [-3.777, 0.726, 8.482], [-1.261, 0.728, 10.032], [-5.037, 2.908, 10.031], [-8.817, 0.724, 10.031], [-0.004, 2.907, 10.033], [-7.556, 2.905, 10.029], [-2.521, 2.909, 10.032], [-6.298, 0.725, 10.027], [-3.779, 0.728, 10.031], [-6.298, 3.634, 10.529], [-8.814, 3.631, 10.532], [-3.778, 3.636, 10.534], [-5.041, 1.453, 10.528], [-7.557, 1.45, 10.528], [-0.002, 1.453, 10.534], [-1.263, 3.636, 10.531], [-2.52, 1.455, 10.53], [-6.303, 3.635, 11.891], [-7.562, 1.443, 11.892], [-8.816, 3.633, 11.901], [-3.78, 3.636, 11.9], [-10.078, 1.45, 11.899], [-2.52, 1.458, 11.893], [-1.261, 3.637, 11.896], [-5.04, 1.455, 11.901], [-9.185, 2.603, 14.691], [-5.833, 1.151, 14.692], [-2.472, 4.059, 14.69], [-1.446, 1.944, 15.498], [-8.158, 0.488, 15.5], [-4.802, 3.396, 15.498], [-7.13, 2.697, 16.163], [-0.416, 4.151, 16.158], [-3.773, 1.243, 16.16], [-9.483, 1.962, 17.072], [-6.125, 0.508, 17.073], [-2.768, 3.416, 17.071], [-8.475, 4.14, 17.85], [-1.76, 1.232, 17.849], [-5.117, 2.686, 17.85], [-4.116, 0.505, 18.638], [-0.76, 3.412, 18.637], [-7.474, 1.958, 18.639], [-3.107, 2.67, 19.471], [0.249, 1.216, 19.471], [-6.464, 4.123, 19.472], [-5.456, 1.934, 20.283], [-2.1, 0.481, 20.282], [-8.814, 3.388, 20.282], [-4.454, 4.104, 21.095], [-1.097, 2.651, 21.094], [-7.811, 1.197, 21.095], [-3.451, 1.914, 21.907], [-0.094, 0.46, 21.907], [-6.808, 3.367, 21.907], [-2.444, 4.086, 22.717], [-9.156, 2.632, 22.717], [-5.8, 1.178, 22.718], [-4.792, 3.343, 23.552], [-1.435, 1.89, 23.549], [-8.148, 0.435, 23.551]]}}], "notes_on_the_results": {"notes": ["the search could add or remove atoms at the chemical potentials given, as if from a reservoir, and the interface energy includes what that gained; had the two crystals been their only source, with pure elements left over, the same cells would give −2.96 J/m², or less if those elements reacted in turn"]}, "run_times": ["structure search with the learned potential PET-MAD, 5 runs (108 to 243 atoms): 927 to 2,431 s each on 16 vCPUs (AMD EPYC).", "r²SCAN relaxation in our DFT code, 4 runs (108 to 243 atoms): 605 to 1,707 s each on 16 vCPUs (AMD EPYC).", "r²SCAN single point in our DFT code, 4 runs (108 to 243 atoms): 321 to 3,651 s each on 16 vCPUs (AMD EPYC, Intel Xeon)."]}